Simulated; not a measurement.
{"what": "The passage of one Au atom through monolayer 1T-ZrS₂ with no defect.", "series": ["Metals through monolayer 1T-ZrS₂ with no defect (the metal changes)", "Au through openings in monolayer 1T-ZrS₂ (the opening changes)", "Au through sheets with no defect (the sheet changes)"], "method": "Plane-wave PAW DFT in our DFT code, with a smooth cutoff about 420 eV, Gaussian smearing of 0.01 eV, a dipole correction and a search for lower electronic states at each minimum and top. Structures, and every value that names no other method, are from r²SCAN+rVV10 on Γ alone, at its own lattice constant. The values of HSE06+rVV10, rev-vdW-DF2, RPBE are single points at those structures, and not their own minima or saddles. HSE06's rVV10 has our DFT code's own fitted damping. RPBE has no dispersion. Each value under energies includes the change that r²SCAN+rVV10 gave on a Γ-centred 3×3 k-mesh. The periodic cell is neutral, with one guest, and the sheet free-standing, with no substrate, metal film or field. Energies are static, with no zero-point or thermal terms, and with collinear spin and no spin–orbit coupling.", "search": "The learned potential PET-MAD-S 1.6 proposed the structures: it dropped the atom on up to ten spots of each face (or of one, where they're alike) and put it at 16 random places in the sheet, all within 2.4 Å of the cell's middle, and relaxed 10 ways through, of which 1 had its minima relaxed in DFT. The minima and tops given here were then relaxed in r²SCAN+rVV10, with every atom free and the cell fixed, the tops by a climbing elastic band. The atom was also dropped on any of the usual sites that those lacked in r²SCAN+rVV10 itself. The path is the lowest over all those hops, which may be joined through copies by symmetry. Hops that looked far lower than the highest weren't climbed. No path was tried on which the atom stays behind in place of one of the sheet's, so a lower route may exist. The landings and the path were chosen on the coarser k-mesh. In choosing the deepest minimum, one more within 0.15 eV of the lowest was also compared on the finer one.", "lab_check": "The barriers are unchecked, as we found no measured one for a metal's passage through a known opening. Against related measurements, mostly on supported sheets or bulk crystals, r²SCAN+rVV10 missed two of our marks. Taking a top under the free atom's energy plus 0.3 eV as passable, it gave 4 of 5 reported outcomes (3 of them inferred with DFT's help), but not the only one that was blocked, Au at bilayer silica. For K on graphene it gave a binding 46% (0.46 eV) stronger, and a height just over 7% lower, than those on graphite, against marks of 25% and 7%. It met our marks on 6 bond lengths in graphene's holes (1.2% off on average; 4 are EXAFS fits of N-doped carbon powders) and on adatoms' sites and magnetism (5 of 6 right, but not Co's site).", "known_errors": "The search can miss a lower path or minimum. A second one, with other random starts and twice the effort, moved 5 of 58 random cases' barriers by over 0.1 eV: one down by 0.4 eV (53%), and four up by 8 to 14%. Another learned potential led DFT to a barrier over 0.1 eV lower in 2 of 27 (by 4 to 5%), and to such a deeper minimum in 1 of 28 (by 7% of its binding). Cells about twice as large moved 10 barriers by 0.05 eV on average (1.5% of their mean, but 45% of the smallest), and their binding energies by up to 7%, though the cases that depend most on the k-mesh weren't among them. In 4 cases VASP, on the same structures, differed by up to 0.02 eV in the barrier (at most 8%) and up to 0.13 eV in the binding energy (29% of that one).", "definitions": "A minimum counts if the guest has pulled none of the sheet's atoms from its place, or else only where no other was found. A landing is the lowest such one that an atom dropped from that side relaxed into, which can lie within the sheet, or at which the proposed paths stopped at over 1.9 Å from the middle on that side, if the way from there has the same top. A barrier is the path's top over that landing, so it leaves out the energy to get away again afterwards. The binding energy is the free atom's and the empty sheet's, less that of the deepest minimum that counts, which needn't lie on the path. A height is over the sheet's middle plane, as that lies about the atom. The solid metal is fcc Au.", "empty_sheet": {"cell": "Zr16S32", "unstrained_lattice_constant_A": 3.678, "faces_are_alike": true, "widest_straight_channel_radius_to_the_nuclei_A": 1.21, "cell_moment_muB": {"r²SCAN+rVV10": 0.0, "HSE06+rVV10": 0.0, "rev-vdW-DF2": 0.0, "RPBE": 0.0}, "highest_filled_and_lowest_empty_level_from_the_upper_vacuum_eV": {"r²SCAN+rVV10": [-6.78, -5.27], "HSE06+rVV10": [-7.12, -5.12]}}, "free_atom_moment_muB": {"r²SCAN+rVV10": 1.0, "HSE06+rVV10": 1.0, "rev-vdW-DF2": 1.0, "RPBE": 1.0}, "energies": {"barrier_from_above_eV": {"r²SCAN+rVV10": 2.18, "HSE06+rVV10": 2.08, "rev-vdW-DF2": 2.05, "RPBE": 2.16}, "binding_energy_eV": {"r²SCAN+rVV10": 1.66, "HSE06+rVV10": 1.49, "rev-vdW-DF2": 1.52, "RPBE": 0.68}, "top_over_the_free_atom_eV": {"r²SCAN+rVV10": 0.55, "HSE06+rVV10": 0.71, "rev-vdW-DF2": 0.51, "RPBE": 1.4}, "top_over_the_deepest_minimum_eV": {"r²SCAN+rVV10": 2.21, "HSE06+rVV10": 2.2, "rev-vdW-DF2": 2.03, "RPBE": 2.09}, "deepest_minimum_over_the_solid_metal_eV": {"r²SCAN+rVV10": 2.15}, "top_over_the_solid_metal_eV": {"r²SCAN+rVV10": 4.36}}, "agreement": {"barrier_from_above": "The 4 functionals span 0.13 eV (6% of r²SCAN+rVV10's value), and agree on the sign.", "binding_energy": "The 4 functionals span 0.98 eV (59% of r²SCAN+rVV10's value), and agree on the sign.", "top_over_the_free_atom": "The 4 functionals span 0.89 eV (162% of r²SCAN+rVV10's value), and agree on the sign."}, "rates": {"about": "log₁₀ of the passages a second of an atom at the upper landing, by Arrhenius's law with an assumed, and not calculated, attempt frequency of 10¹³ per second. It leaves out getting away on the far side, and the atom's leaving by easier ways.", "at_100_C": {"r²SCAN+rVV10": -16.4, "HSE06+rVV10": -15.1, "rev-vdW-DF2": -14.7, "RPBE": -16.2, "spread_in_decades": 1.8}, "at_400_C": {"r²SCAN+rVV10": -3.3, "HSE06+rVV10": -2.6, "rev-vdW-DF2": -2.3, "RPBE": -3.2, "spread_in_decades": 1.0}}, "landing_from_above": {"height_A": 1.99, "nearest_neighbours_A": {"S": [2.26, 2.34], "Zr": [2.79, 3.11]}, "guest_hirshfeld_moment_muB": 0.0, "guest_bader_charge_e": 0.05, "sheet_bonds_opened": ["S–Zr from 2.57 to 4.03 Å"], "largest_move_of_a_sheet_atom_A": 1.01, "cell_moment_muB": {"r²SCAN+rVV10": 1.0, "HSE06+rVV10": 1.0, "rev-vdW-DF2": 1.0, "RPBE": 1.0}, "about_the_moments": "On the finer k-mesh r²SCAN+rVV10 gives the cell 0.78 μB, so these moments, and the splitting of any levels, come partly from the coarser one.", "highest_filled_and_lowest_empty_level_from_the_upper_vacuum_eV": {"r²SCAN+rVV10": [-5.24, -5.1], "HSE06+rVV10": [-5.26, -4.95]}}, "deepest_minimum": {"height_A": 2.0, "nearest_neighbours_A": {"S": [2.39, 2.39, 2.39], "Zr": [2.98, 2.98, 2.98]}, "guest_hirshfeld_moment_muB": 0.02, "guest_bader_charge_e": 0.08, "largest_move_of_a_sheet_atom_A": 0.25, "cell_moment_muB": {"r²SCAN+rVV10": 1.0, "HSE06+rVV10": 1.0, "rev-vdW-DF2": 1.0, "RPBE": 1.0}, "about_the_moments": "On the finer k-mesh r²SCAN+rVV10 gives the cell 0.78 μB, so these moments, and the splitting of any levels, come partly from the coarser one.", "highest_filled_and_lowest_empty_level_from_the_upper_vacuum_eV": {"r²SCAN+rVV10": [-5.25, -5.09], "HSE06+rVV10": [-5.29, -4.95]}}, "top_of_the_path": {"height_A": 0.0, "nearest_neighbours_A": {"S": [2.35, 2.35], "Zr": [2.65, 2.65, 3.07, 3.08]}, "guest_hirshfeld_moment_muB": 0.01, "guest_bader_charge_e": -0.12, "sheet_bonds_opened": ["S–Zr from 2.57 to 4.27 Å", "S–Zr from 2.57 to 4.28 Å"], "largest_move_of_a_sheet_atom_A": 1.11, "cell_moment_muB": {"r²SCAN+rVV10": 1.0, "HSE06+rVV10": 1.0, "rev-vdW-DF2": 1.0, "RPBE": 1.0}, "highest_filled_and_lowest_empty_level_from_the_upper_vacuum_eV": {"r²SCAN+rVV10": [-5.5, -5.26], "HSE06+rVV10": [-5.7, -5.11]}, "energy_of_bending_the_sheet_alone_eV": 3.49}, "path": {"about": "From above to below, in r²SCAN+rVV10, without the finer mesh. Energies count from the landing from above, and the images' include the smearing's entropy.", "steps": [{"minimum_eV": 0.0, "height_A": 1.99, "nearest_neighbours_A": {"S": [2.26, 2.34], "Zr": [2.79, 3.11]}}, {"hop": "climbed", "top_eV": 2.12, "images_height_A": [1.99, 1.85, 1.52, 0.72, 0.0, -0.74, -1.54, -1.86, -1.99], "images_eV": [0.0, 0.22, 0.85, 1.71, 2.12, 1.69, 0.83, 0.21, 0.0], "images_cell_moment_muB": [1.0, 1.0, 1.0, 1.0, 1.0, 1.0, 1.0, 1.0, 1.0]}, {"minimum_eV": 0.0, "height_A": -1.99, "nearest_neighbours_A": {"S": [2.26, 2.34], "Zr": [2.79, 3.11]}}]}, "structures": {"about": "Cartesian positions in Å, from r²SCAN+rVV10, of the guest and of 24 of the sheet's atoms about its way.", "cell": [[14.714, 0.0, 0.0], [-7.357, 12.742, 0.0], [0.0, 0.0, 17.0]], "empty": ["Zr -0.92 1.59 0.00", "S 0.92 0.53 1.44", "S -0.92 -0.53 -1.44", "S -0.92 3.72 1.44", "S -2.76 2.65 -1.44", "Zr 0.92 -1.59 0.00", "S 2.76 -2.65 1.44", "S 0.92 -3.72 -1.44", "Zr 2.76 1.59 0.00", "S 4.60 0.53 1.44", "S 2.76 -0.53 -1.44", "Zr 0.92 4.78 0.00", "S 2.76 3.72 1.44", "S 0.92 2.65 -1.44", "Zr 4.60 -1.59 0.00", "S 4.60 2.65 -1.44", "S -4.60 -2.65 1.44", "Zr -4.60 1.59 0.00", "S -2.76 0.53 1.44", "S -4.60 -0.53 -1.44", "Zr -0.92 -4.78 0.00", "Zr -2.76 -1.59 0.00", "S -0.92 -2.65 1.44", "S -2.76 -3.72 -1.44"], "landing_from_above": ["Au -0.62 0.54 2.04", "Zr -1.14 1.76 -0.42", "S 1.62 0.25 2.11", "S -0.80 -0.58 -1.31", "S -1.01 3.66 1.28", "S -2.91 2.73 -1.71", "Zr 0.96 -1.56 0.37", "S 2.90 -2.76 1.52", "S 0.90 -3.61 -1.32", "Zr 2.84 1.59 0.19", "S 4.73 0.48 1.48", "S 2.66 -0.52 -1.26", "Zr 0.90 4.78 -0.02", "S 2.70 3.76 1.50", "S 0.99 2.57 -1.38", "Zr 4.62 -1.61 -0.04", "S 4.55 2.63 -1.39", "S -4.62 -2.64 1.41", "Zr -4.74 1.63 -0.12", "S -2.87 0.60 1.40", "S -4.55 -0.54 -1.49", "Zr -0.91 -4.78 0.05", "Zr -2.76 -1.63 -0.03", "S -1.01 -2.69 1.55", "S -2.75 -3.72 -1.43"], "deepest_minimum": ["Au -0.92 -0.53 2.12", "Zr -0.92 1.64 0.08", "S 1.10 0.63 1.58", "S -0.92 -0.53 -1.31", "S -0.92 3.74 1.49", "S -2.71 2.64 -1.42", "Zr 0.96 -1.62 0.08", "S 2.78 -2.67 1.49", "S 0.93 -3.67 -1.43", "Zr 2.79 1.61 -0.07", "S 4.61 0.55 1.40", "S 2.73 -0.57 -1.42", "Zr 0.93 4.79 0.00", "S 2.78 3.72 1.40", "S 0.87 2.64 -1.42", "Zr 4.61 -1.59 0.00", "S 4.59 2.65 -1.51", "S -4.62 -2.67 1.49", "Zr -4.63 1.61 -0.08", "S -2.94 0.63 1.58", "S -4.57 -0.56 -1.42", "Zr -0.92 -4.82 -0.08", "Zr -2.80 -1.62 0.08", "S -0.92 -2.87 1.58", "S -2.77 -3.67 -1.43"], "top_of_the_path": ["Au 0.00 0.00 0.00", "Zr -1.37 2.09 -0.88", "S 1.26 0.29 1.97", "S -1.26 -0.29 -1.97", "S -1.05 3.60 1.09", "S -3.25 3.00 -1.98", "Zr 1.37 -2.09 0.88", "S 3.25 -3.00 1.99", "S 1.05 -3.60 -1.09", "Zr 2.70 1.45 0.23", "S 4.70 0.52 1.61", "S 2.73 -0.81 -0.98", "Zr 0.90 4.76 -0.07", "S 2.66 3.71 1.48", "S 1.05 2.61 -1.51", "Zr 4.79 -1.66 0.23", "S 4.50 2.57 -1.31", "S -4.50 -2.57 1.31", "Zr -4.79 1.65 -0.23", "S -2.73 0.81 0.98", "S -4.70 -0.52 -1.61", "Zr -0.90 -4.76 0.06", "Zr -2.70 -1.45 -0.23", "S -1.05 -2.61 1.50", "S -2.66 -3.71 -1.48"]}, "run_times": ["relaxation with r²SCAN+rVV10 in our DFT code (3 atoms): 7 s on 8 vCPUs (AMD EPYC).", "starting structures, relaxed by the learned potential PET-MAD-S 1.6 (48 atoms): 31 s on 4 vCPUs (AMD EPYC).", "r²SCAN+rVV10 relaxations in our DFT code, with searches for lower electronic states, 8 runs (48 to 49 atoms): 28 to 154 s each on 16 vCPUs (AMD EPYC, AMD EPYC 9755, Intel Xeon).", "a search for resting places and paths, by the learned potential PET-MAD-S 1.6 (49 atoms): 776 s on 8 vCPUs (AMD EPYC).", "r²SCAN+rVV10 climbing elastic band in our DFT code, with a search for lower electronic states at its top (49 atoms): 622 s on 16 vCPUs (AMD EPYC).", "single points in our DFT code, with searches for lower electronic states, by r²SCAN+rVV10, rev-vdW-DF2, RPBE, 5 runs (1 to 49 atoms): 47 to 431 s each on 16 vCPUs (AMD EPYC, AMD EPYC 9755).", "HSE06+rVV10 single point in our DFT code, started from r²SCAN+rVV10's, with searches for lower electronic states, 4 runs (1 to 49 atoms): 10 to 32 s each on one H200.", "HSE06+rVV10 single point in our DFT code, started from r²SCAN+rVV10's, with searches for lower electronic states (49 atoms): 21 s on one H100.", "single points in our DFT code, with searches for lower electronic states, by r²SCAN+rVV10 (48 atoms): 40 s on 16 vCPUs (AMD EPYC).", "r²SCAN+rVV10 relaxation of the solid metal in our DFT code (1 atoms): 17 s on 8 vCPUs (AMD EPYC)."]}